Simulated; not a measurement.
{"formula": "MnPd14Zn", "space_group": "Amm2", "property": "electric field gradients and quadrupole couplings", "method": {"name": "r²SCAN", "program": "our DFT code", "known_error": "In our tests on 74 crystals, none a known magnet or with a U, 83 quadrupole couplings lay typically 10% from the measured ones, but small ones can be far off, and in four salts with nearly degenerate d orbitals Fe's Mössbauer splittings were mostly 1.6 to 3 times too large."}, "notes": ["The gradients are for atoms at rest. Vzz is the tensor's principal value of largest size. A coupling is the size of eQVzz/h, for the isotope's tabulated quadrupole moment Q (Stone, IAEA, INDC(NDS)-0833, 2021). A site's number counts its element's sites in the structure's order.", "The gradients are those of the magnetic state, whose order, uneven filling of the orbitals or slight distortion can give a site a gradient or an asymmetry that the structure's symmetry forbids. Where it makes a site's atoms differ, the largest is given. An NQR line leaves out the hyperfine field of that order, which would split it.", "The remaining notes are on the crystal's structure and ground state.", "r²SCAN can give a metal moments that are too large, or that the real one lacks, and can choose the wrong order."], "caution": "Some of these results are doubtful; see the notes after them.", "values": {"sites": {"Mn": {"Vzz_1e21_V_per_m2": 2.1, "asymmetry": 0.86, "Vzz_axis": "along b (towards a neighbouring Zn)", "isotope": "55Mn", "quadrupole_coupling_size_MHz": 16.7, "highest_NQR_line_MHz": 4.52}, "Pd1": {"Vzz_1e21_V_per_m2": 1.18, "asymmetry": 0.88, "isotope": "105Pd", "quadrupole_coupling_size_MHz": 18.8, "highest_NQR_line_MHz": 5.07}, "Pd2": {"Vzz_1e21_V_per_m2": -2.55, "asymmetry": 0.01, "isotope": "105Pd", "quadrupole_coupling_size_MHz": 40.6, "highest_NQR_line_MHz": 12.2}, "Pd3": {"Vzz_1e21_V_per_m2": -0.7, "asymmetry": 0.17, "isotope": "105Pd", "quadrupole_coupling_size_MHz": 11.2, "highest_NQR_line_MHz": 3.35}, "Pd4": {"Vzz_1e21_V_per_m2": -1.04, "asymmetry": 0.07, "isotope": "105Pd", "quadrupole_coupling_size_MHz": 16.6, "highest_NQR_line_MHz": 4.98}, "Pd5": {"Vzz_1e21_V_per_m2": 2.32, "asymmetry": 0.58, "isotope": "105Pd", "quadrupole_coupling_size_MHz": 37.0, "highest_NQR_line_MHz": 10.5}, "Pd6": {"Vzz_1e21_V_per_m2": -1.36, "asymmetry": 0.67, "isotope": "105Pd", "quadrupole_coupling_size_MHz": 21.7, "highest_NQR_line_MHz": 6.06}, "Pd7": {"Vzz_1e21_V_per_m2": -0.73, "asymmetry": 0.65, "isotope": "105Pd", "quadrupole_coupling_size_MHz": 11.7, "highest_NQR_line_MHz": 3.28}, "Zn": {"Vzz_1e21_V_per_m2": -1.62, "asymmetry": 0.96, "isotope": "67Zn", "quadrupole_coupling_size_MHz": 4.79, "highest_NQR_line_MHz": 1.27}}}, "structure": {"cell": {"a": 9.013, "b": 5.563, "c": 9.478}, "sites": [["Mn", "2a", 0, 0, 0], ["Pd", "2b", 0.5, 0, 0.1604], ["Pd", "2b", 0.5, 0, 0.6602], ["Pd", "4c", 0.2476, 0, 0.3302], ["Pd", "4c", 0.2488, 0, 0.8303], ["Pd", "4d", 0, 0.25, 0.2527], ["Pd", "4e", 0.5, 0.2499, 0.4112], ["Pd", "8f", 0.242, 0.249, 0.5781], ["Zn", "2a", 0, 0, 0.501]], "relaxed_in": "r²SCAN", "starting_structure": "a calculated one from the Alexandria database"}, "ground_state": {"method": "r²SCAN", "program": "our DFT code", "energy_above_hull_meV_per_atom": 34, "magnetic_order": "ferromagnetic"}, "notes_on_the_results": {"notes": ["By Löwdin's projections, Mn's d orbitals hold 5.44 electrons, and dxy + dx²−y² − (dxz + dyz)/2 − dz² is +0.02, with z along the axis of Vzz. These counts move charge from anions to cations, so they compare only between sites with like neighbours, and to about 0.03 electron. A positive imbalance makes Vzz more positive, but uneven p orbitals, which aren't counted, often outweigh it.", "The gradient at Pd1, Pd2, Pd3, Pd4, Pd5, Pd6 and Pd7 is what is left of large parts that cancel. In our repeats of gradients over 0.3 × 10²¹ V/m² that passed our other checks, our DFT code's and VASP's sizes differed by over a quarter at 3 of 36 sites of Pd and 12 of 55 of Pt.", "At Pd1, Pd2, Pd3, Pd4, Pd5, Pd6, Pd7 and Zn, a coarser mesh of k-points may change the gradient by up to a quarter, or by 0.04 × 10²¹ V/m² where it is small.", "Where the asymmetry is near 1, Vzz's sign and axis say little."]}, "run_times": {"this_property": ["Our DFT code, r²SCAN single point with electric field gradients, 2 runs (16 atoms, spin-polarised): 2.8 min (360 k-points) and 5.1 min (864 k-points) on 16 vCPUs (Intel Xeon).", "Our DFT code, r²SCAN single point (16 atoms, 960 k-points, spin-polarised): 6.9 min on 16 vCPUs (Intel Xeon).", "Together these used 3.9 vCPU-hours."]}}